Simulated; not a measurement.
{"formula": "Cs2RbTaPo4", "space_group": "I-42m", "property": "relaxed structure and formation energy", "method": {"name": "r²SCAN+rVV10", "program": "our DFT code", "known_error": "On compounds with a large volume per atom in our tests, it missed measured formation enthalpies by 0.06 eV per atom and volumes by 1.7% on average."}, "notes": ["One compound that might be among its lowest competing phases, Ta₂₁Po₁₃ (structure by analogy, space group P6mm, with 136 atoms in its primitive cell), went uncalculated, so the energy above the hull may be too low.", "A learned potential took the relaxation's first steps, and DFT finished it. No distortion of lower symmetry was looked for, except any that an order of spins or orbitals brings, so the crystal may be unstable against one.", "The values with spin–orbit coupling rest on a further run, with no atom moved. All the others leave it out. In our tests on six compounds, our DFT code and VASP differed by 0.01 eV per atom on average in the coupling's effect on the formation energy.", "The hull is built from a list of measured and predicted phases of these elements, in the same method. Most of those were relaxed by a learned potential and then loosely by DFT, which in a few left the potential's cell as it was.", "In our tests the cohesive energies of 22 transition metals missed by 0.4 eV per atom on average, and a compound carries its elements' errors in proportion.", "Without spin–orbit coupling, which lowers free atoms of Tl, Pb, Bi and Po, the cohesive energy is too high.", "The density takes Po's mass number as 209.", "Our list of phases has no other structure of this formula, so none was compared.", "Nearly all the compounds of Po from which the hull is built are copies of like elements' compounds, so a missing competing phase is likelier than usual.", "Polonium has no stable isotope, so this crystal is radioactive.", "Without spin–orbit coupling, the gap in r²SCAN+rVV10 of a compound of Pb, Bi or Po can be far wider than the real one, as it is in PbTe and Bi₂Te₃.", "With spin–orbit coupling a gap in r²SCAN+rVV10 is usually too narrow, so it needn't be nearer the real one than the gap without."], "caution": "Some of these results are doubtful; see the notes after them.", "values": {"formation_energy_eV_per_atom": -0.718, "energy_above_hull_meV_per_atom": 23, "cohesive_energy_eV_per_atom": 3.28, "band_gap_eV": 1.42, "gap_is_direct": true, "least_direct_gap_eV": 1.42, "density_g_per_cm3": 6.01, "volume_Å3_per_atom": 47.25, "magnetic_order": "none", "formation_energy_with_spin_orbit_eV_per_atom": -0.65, "band_gap_with_spin_orbit_eV": 0.97, "least_direct_gap_with_spin_orbit_eV": 0.97, "dimensions_of_bonding": 3, "is_polar": false, "nearest_neighbours_Å": {"Ta–Po": 2.71, "Rb–Po": 3.62, "Cs–Po": 3.77}, "neighbours": {"Cs": "8 Po (4 at 3.77 and 4 at 4.47 Å), 2 Cs at 4.42 Å, 2 Rb at 4.62 Å and 2 Ta at 4.62 Å", "Rb": "4 Po at 3.62 Å, 2 Ta at 4.42 Å and 4 Cs at 4.62 Å [4 more Po at 4.60 Å]", "Ta": "4 Po at 2.71 Å [tetrahedron]", "Po": "1 Ta at 2.71 Å, 1 Rb at 3.62 Å, 4 Cs (2 at 3.77 and 2 at 4.47 Å) and 3 Po (2 at 4.42 and 1 at 4.43 Å)"}, "lowest_mixture_of_other_formulas": [{"formula": "Cs2Po3", "space_group": "Pnma", "share_of_atoms": 0.312, "formation_energy_eV_per_atom": -0.822, "structure_is_by_analogy": true}, {"formula": "Rb2Po3", "space_group": "Pnma", "share_of_atoms": 0.312, "formation_energy_eV_per_atom": -0.775, "structure_is_by_analogy": true}, {"formula": "CsPo", "space_group": "Pbam", "share_of_atoms": 0.25, "formation_energy_eV_per_atom": -0.966, "structure_is_by_analogy": true}, {"formula": "Ta", "space_group": "P-42_1m", "share_of_atoms": 0.125, "formation_energy_eV_per_atom": -0.005, "lies_below_the_elements_reference": true, "structure_is_from": "the Materials Project"}], "energy_above_that_mixture_meV_per_atom": 23}, "structure": {"cell": {"a": 9.248, "c": 8.839}, "sites": [["Cs", "4c", 0, 0.5, 0], ["Rb", "2a", 0, 0, 0], ["Ta", "2b", 0, 0, 0.5], ["Po", "8i", 0.1694, 0.1694, 0.3236]], "relaxed_in": "r²SCAN+rVV10", "before_relaxation": {"source": "a guess, made by putting other elements into another crystal's structure, with its cell estimated from like compounds, by learned potentials and a fit to DFT's volumes", "space_group": "I-42m", "cell": {"a": 9.3, "c": 8.914}, "sites": [["Cs", "4c", 0, 0.5, 0], ["Rb", "2a", 0, 0, 0], ["Ta", "2b", 0, 0, 0.5], ["Po", "8i", 0.1683, 0.1683, 0.3243]]}}, "notes_on_the_results": {"notes": ["The formation energy is relative to bcc Cs, bcc Rb, bcc Ta and simple cubic Po.", "The relaxed crystal is itself among the listed phases, one built by analogy with a form of Cs₂RbTaTe₄.", "No moments survive from a start with parallel spins.", "The band gap is direct, at the zone-boundary point k = (1, 0, 0). Here k is in the reciprocal axes of the conventional cell."]}, "run_times": {"relaxation_and_ground_state": ["The learned potential PET-MAD, first guess at the structure, which DFT may not use (8 atoms): 10 s on 4 vCPUs (Intel Xeon).", "Our DFT code, r²SCAN+rVV10 single point, 2 runs (8 atoms, 3×3×3 k-mesh): 24 s and 96 s (spin-polarised) on 4 vCPUs (Intel Xeon).", "Our DFT code, r²SCAN+rVV10 relaxation (8 atoms, 3×3×3 k-mesh, 12 steps): 5.4 min on 4 vCPUs (Intel Xeon).", "Our DFT code, r²SCAN+rVV10 relaxation (8 atoms, 5×5×5 k-mesh, 2 steps): 29 s on 16 vCPUs (Intel Xeon).", "Our DFT code, r²SCAN+rVV10 single point with band energies, 2 runs (8 atoms, 3×3×3 k-mesh): 31 s (bands at 3 k-points) and 69 s (bands at 38 k-points) on 4 vCPUs (Intel Xeon).", "Our DFT code, r²SCAN+rVV10+SOC single point with band energies, 2 runs (8 atoms, 3×3×3 k-mesh): 3.6 min (with a search for the band edges over many further k-points) and 3.7 min (bands at 8 k-points) on 16 vCPUs (Intel Xeon).", "Together these used 2.7 vCPU-hours."]}}